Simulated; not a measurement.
{"material": "amorphous SiO₂/largely crystalline HfO₂ with an oxide layer of 75% Zr and 25% Pr", "family": "dipole layers between amorphous silica and largely crystalline hafnia", "design": {"dopant": "Pr", "codopant": "Zr", "share": 75}, "added_cations_1e14_per_cm2": {"Pr": 1.81, "Zr": 5.44}, "method": "Learned potentials made this structure. NEP89 quenched the two films, and PET-MAD relaxed them, and then, with every mass set to 25 u, melted the middle of the stack at 5000 K, held it at 3200 K for 4.5 ps, cooled it to 1400 K in 9 ps and then to 100 K, and relaxed it. r²SCAN in our DFT code at 500 eV (PAW, Γ point, dipole correction) then relaxed it for up to 12 steps, towards 0.12 eV/Å. Atoms tagged 0 stayed where the potentials put them, and those tagged 2 moved as one body. The undoped stacks' and crystalline oxides' values were calculated beforehand in our DFT code, with the same PAW files. A threshold shift is the vacuum step of a blank, which is the same stack with a layer of HfO₂, less this stack's. The learned potential is poor for open 4f shells, so it melted La in place of Pr, and only the DFT relaxation tells the two apart. There Pr is trivalent, with its 4f electrons held in the core, so their levels are left out of the gap.", "check_against_measurements": "This method missed its check: for six elements, differences between mean shifts were 0.32 V off, where 0.25 was allowed and predicting no change gives 0.44. That supports a large change's direction, and not its size. The other quantities are unchecked. No measured shift was compared for Pr. No measured shift was compared for Zr.", "limits": "There is no silicon channel, gate metal or fixed charge, and the layer was put at the interface by hand. The potentials have no explicit long-range electrostatics. PET-MAD's energies favour large dipoles more than r²SCAN's do, so it probably exaggerates differences between layers. The slab's free faces can set its gap. The melt's height is fixed by an assumed volume for each oxide, which the added thickness mostly repeats.", "note": "This is one small glass. Its step scatters from glass to glass by 0.6 to 1.2 V, depending on the layer, so only the mean of many is a prediction. A state's shares are as our DFT code divides it among the atoms, and another division would give other shares.", "caution": "Some of these results are doubtful; see the notes after them.", "zero_of_the_shifts": "The blank only adds HfO₂ to HfO₂, which should shift nothing, yet its vacuum step lies 0.26 ± 0.05 V from that of the stack with no layer, for an unknown cause. So the zero of these shifts is unsure by about that much, and those from the blank were mostly more negative than the measured ones.", "threshold_shift_of_all_cells_V": {"mean": -0.261, "standard_error": 0.068, "cells": 128, "mean_from_the_stack_with_no_layer": 0.004}, "r2SCAN": {"vacuum_step_hafnia_less_silica_eV": -1.332, "slab_gap_eV": 4.204, "highest_filled_state_shares": {"O": 0.95, "Si": 0.02, "Hf": 0.01, "Zr": 0.01, "Pr": 0.01}, "lowest_empty_state_shares": {"O": 0.39, "Si": 0.0, "Hf": 0.25, "Zr": 0.35, "Pr": 0.02}, "threshold_shift_V": -0.038, "largest_force_left_eV_per_angstrom": 0.527, "dopants": {"Pr": {"effective_coordination_number": 4.75, "oxygen_bond_angstrom": 2.402, "share_of_its_oxygens_on_Si": 0.44, "share_of_its_oxygens_on_Hf": 0.33}, "Zr": {"effective_coordination_number": 4.85, "oxygen_bond_angstrom": 2.045, "share_of_its_oxygens_on_Si": 0.43, "share_of_its_oxygens_on_Hf": 0.57}}, "Si_O_Si_bridges": 42, "oxygens_on_one_Si": 14, "O_O_bonds": 0}, "structure_from_the_learned_potentials": {"cell_angstrom": [10.5, 10.5, 29.0], "elements": "O O Si O O O O Si Si O O Si O O O Si O O Si Si Si O O Si O O O Si O O Si Si O O O O O Si Si O O O Si Si O O Si O O Si O O O O O O O O O Si O Si Si O O O O Si Si O O Si Hf O O O Hf Hf O O O Hf O Hf O Hf Hf O O Hf Hf O O O O Hf O O O O Hf Hf O Hf Hf O O O O O O O O O Hf Hf Hf Hf O O O O O Hf O O Hf O O O O Hf O O O Hf Hf O O O Hf O O O Zr O Pr O Zr O Zr O O O Zr O O O O O Pr O O O O Zr Zr", "tags": "10001011101011000110110111110011001110110101000100010101111001010000100011221212111121222222212221121212211211221112122212211111111212221122122111111111111111111111111", "positions_angstrom": [[9.596, 1.311, 11.304], [0.514, 7.755, 7.942], [7.578, 5.099, 5.981], [5.448, 2.96, 7.335], [8.632, 9.388, 12.699], [6.96, 9.418, 5.764], [8.903, 7.084, 14.017], [8.962, 5.73, 10.887], [2.637, 0.531, 9.367], [1.35, 4.02, 5.397], [10.166, 9.687, 10.463], [0.034, 3.964, 6.381], [1.263, 1.393, 9.53], [3.686, 1.433, 12.899], [3.249, 5.728, 5.627], [6.077, 6.374, 8.235], [7.47, 6.648, 5.407], [9.826, 6.178, 9.625], [10.351, 0.752, 9.93], [3.808, 7.034, 6.391], [6.375, 4.141, 10.249], [7.975, 4.517, 10.527], [5.039, 7.69, 5.562], [4.821, 7.904, 12.914], [4.222, 6.999, 11.726], [4.306, 7.388, 14.36], [2.836, 8.772, 16.178], [9.516, 4.054, 16.826], [6.71, 7.757, 7.668], [0.316, 5.029, 7.572], [6.549, 0.93, 9.7], [4.143, 0.342, 11.815], [4.504, 6.445, 7.765], [2.979, 3.756, 7.468], [5.546, 0.005, 15.251], [2.91, 10.465, 10.835], [9.867, 5.292, 12.18], [4.164, 3.02, 8.292], [8.011, 7.878, 12.809], [7.596, 10.448, 10.474], [4.05, 3.232, 5.144], [1.956, 6.021, 9.431], [5.555, 2.891, 5.729], [8.907, 10.274, 11.378], [9.461, 0.794, 8.575], [3.743, 1.508, 8.7], [9.966, 0.881, 7.045], [5.298, 0.654, 10.723], [0.534, 10.145, 6.733], [2.902, 4.169, 5.877], [2.411, 9.718, 8.472], [6.003, 5.786, 9.734], [6.595, 4.036, 5.217], [7.915, 4.682, 13.877], [0.008, 2.388, 6.769], [6.446, 7.892, 13.09], [5.678, 4.212, 11.739], [0.091, 5.032, 14.665], [5.608, 7.536, 17.907], [0.559, 6.25, 8.583], [9.084, 4.483, 5.815], [6.665, 1.131, 15.131], [1.488, 8.949, 7.387], [4.504, 3.897, 9.609], [8.576, 0.774, 6.235], [6.12, 1.372, 5.554], [6.996, 5.216, 7.516], [7.029, 0.372, 6.49], [9.353, 5.407, 13.728], [2.605, 8.134, 6.501], [6.599, 0.377, 8.114], [6.583, 7.89, 6.043], [2.045, 1.95, 18.31], [2.949, 7.392, 18.27], [6.623, 5.56, 23.848], [1.704, 0.312, 22.042], [4.536, 3.833, 19.842], [2.815, 9.059, 22.324], [7.687, 8.642, 16.419], [9.481, 3.81, 21.843], [9.77, 2.784, 15.909], [4.426, 3.792, 16.52], [2.527, 4.49, 12.05], [9.675, 3.856, 19.765], [4.181, 2.062, 23.812], [1.476, 9.064, 17.669], [0.229, 0.308, 23.429], [4.234, 0.313, 21.848], [9.43, 2.062, 23.803], [2.818, 2.062, 22.333], [8.065, 5.559, 22.32], [9.428, 5.564, 23.799], [6.625, 9.055, 23.848], [3.095, 2.014, 20.134], [1.372, 2.06, 23.856], [5.48, 0.306, 23.433], [4.232, 3.809, 21.849], [0.33, 9.127, 19.48], [0.401, 2.137, 19.648], [6.95, 3.807, 22.041], [4.391, 7.449, 19.766], [5.478, 7.307, 23.426], [0.379, 4.186, 17.783], [5.479, 3.808, 23.434], [8.067, 2.059, 22.326], [8.348, 5.466, 20.117], [3.084, 5.582, 20.176], [1.701, 3.81, 22.042], [5.604, 2.035, 19.947], [5.828, 0.269, 18.163], [9.479, 7.308, 21.837], [6.951, 0.308, 22.038], [0.404, 5.588, 19.922], [3.167, 9.065, 20.283], [6.954, 1.975, 18.414], [0.226, 3.81, 23.431], [7.088, 9.151, 18.378], [2.815, 5.561, 22.326], [1.371, 5.562, 23.85], [9.483, 0.313, 21.841], [4.383, 9.475, 12.721], [4.229, 7.307, 21.842], [6.624, 2.056, 23.852], [4.42, 0.206, 19.743], [0.588, 0.601, 17.614], [8.336, 2.092, 20.168], [9.734, 0.379, 19.669], [5.678, 9.024, 19.949], [8.468, 3.544, 18.068], [5.674, 5.527, 16.405], [2.976, 0.168, 18.253], [0.226, 7.309, 23.423], [8.366, 9.106, 20.13], [1.698, 7.31, 22.031], [4.181, 9.058, 23.798], [8.065, 9.058, 22.318], [6.812, 5.704, 18.082], [8.381, 0.379, 18.18], [6.949, 7.309, 22.031], [1.373, 9.056, 23.848], [9.717, 7.302, 19.721], [9.43, 9.06, 23.794], [4.18, 5.562, 23.804], [5.591, 5.684, 19.732], [10.084, 0.77, 15.734], [8.19, 0.615, 15.24], [3.367, 0.24, 14.951], [8.697, 5.454, 16.56], [6.154, 3.786, 13.577], [5.82, 3.775, 18.196], [9.208, 7.543, 16.276], [4.378, 3.863, 14.531], [6.702, 2.562, 9.742], [3.009, 5.459, 16.462], [1.873, 5.62, 18.433], [8.222, 7.085, 11.428], [0.383, 7.154, 17.812], [6.584, 1.917, 13.688], [2.945, 2.314, 16.369], [0.021, 9.122, 16.149], [1.89, 3.465, 13.938], [3.15, 3.825, 18.351], [6.302, 2.322, 16.279], [1.032, 1.148, 14.486], [8.26, 7.271, 18.323], [3.432, 5.455, 10.697], [4.136, 7.128, 16.304]]}, "structure_after_r2SCAN": {"cell_angstrom": [10.5, 10.5, 29.0], "elements": "O O Si O O O O Si Si O O Si O O O Si O O Si Si Si O O Si O O O Si O O Si Si O O O O O Si Si O O O Si Si O O Si O O Si O O O O O O O O O Si O Si Si O O O O Si Si O O Si Hf O O O Hf Hf O O O Hf O Hf O Hf Hf O O Hf Hf O O O O Hf O O O O Hf Hf O Hf Hf O O O O O O O O O Hf Hf Hf Hf O O O O O Hf O O Hf O O O O Hf O O O Hf Hf O O O Hf O O O Zr O Pr O Zr O Zr O O O Zr O O O O O Pr O O O O Zr Zr", "tags": "10001011101011000110110111110011001110110101000100010101111001010000100011221212111121222222212221121212211211221112122212211111111212221122122111111111111111111111111", "positions_angstrom": [[9.589, 1.277, 11.289], [0.514, 7.755, 7.942], [7.578, 5.099, 5.981], [5.448, 2.96, 7.335], [8.717, 9.309, 12.629], [6.96, 9.418, 5.764], [8.963, 7.042, 13.956], [9.022, 5.652, 10.921], [2.643, 0.53, 9.364], [1.35, 4.02, 5.397], [10.187, 9.674, 10.411], [0.034, 3.964, 6.381], [1.273, 1.395, 9.544], [3.659, 1.54, 12.827], [3.249, 5.728, 5.627], [6.077, 6.374, 8.235], [7.47, 6.648, 5.407], [9.916, 6.133, 9.7], [10.359, 0.746, 9.919], [3.808, 7.034, 6.391], [6.416, 4.118, 10.218], [8.024, 4.487, 10.475], [5.039, 7.69, 5.562], [4.872, 7.998, 12.811], [4.295, 7.173, 11.557], [4.295, 7.436, 14.2], [2.93, 8.962, 16.0], [9.638, 4.288, 16.477], [6.71, 7.757, 7.668], [0.316, 5.029, 7.572], [6.577, 0.936, 9.69], [4.168, 0.408, 11.788], [4.504, 6.445, 7.765], [2.979, 3.756, 7.468], [5.75, -0.016, 15.159], [2.938, 10.472, 10.83], [9.902, 5.204, 12.25], [4.164, 3.02, 8.292], [8.051, 7.836, 12.76], [7.58, 10.409, 10.473], [4.05, 3.232, 5.144], [2.02, 6.088, 9.312], [5.555, 2.891, 5.729], [8.921, 10.233, 11.335], [9.461, 0.794, 8.575], [3.743, 1.508, 8.7], [9.966, 0.881, 7.045], [5.31, 0.737, 10.702], [0.534, 10.145, 6.733], [2.902, 4.169, 5.877], [2.411, 9.718, 8.472], [6.017, 5.792, 9.736], [6.595, 4.036, 5.217], [7.888, 4.63, 13.843], [0.008, 2.388, 6.769], [6.491, 7.932, 13.034], [5.754, 4.2, 11.712], [-0.06, 4.808, 14.809], [5.689, 7.758, 17.673], [0.559, 6.25, 8.583], [9.084, 4.483, 5.815], [6.897, 1.062, 14.883], [1.488, 8.949, 7.387], [4.569, 3.899, 9.581], [8.576, 0.774, 6.235], [6.12, 1.372, 5.554], [6.996, 5.216, 7.516], [7.029, 0.372, 6.49], [9.311, 5.349, 13.766], [2.605, 8.134, 6.501], [6.599, 0.377, 8.114], [6.583, 7.89, 6.043], [2.174, 2.092, 18.162], [3.048, 7.572, 18.102], [6.835, 5.746, 23.641], [1.916, 0.498, 21.835], [4.677, 3.989, 19.612], [3.027, 9.244, 22.117], [7.818, 8.831, 16.236], [9.692, 3.996, 21.637], [9.643, 2.734, 16.04], [4.3, 4.121, 16.356], [2.629, 4.578, 11.81], [9.769, 4.061, 19.524], [4.392, 2.248, 23.606], [1.605, 9.212, 17.564], [0.44, 0.494, 23.222], [4.446, 0.498, 21.641], [9.641, 2.247, 23.597], [3.03, 2.247, 22.126], [8.277, 5.745, 22.113], [9.64, 5.75, 23.593], [6.836, 9.24, 23.642], [3.28, 2.168, 19.931], [1.584, 2.246, 23.649], [5.691, 0.492, 23.226], [4.443, 3.994, 21.642], [0.485, 9.286, 19.343], [0.547, 2.369, 19.437], [7.162, 3.993, 21.834], [4.558, 7.603, 19.551], [5.69, 7.492, 23.22], [0.394, 4.457, 17.556], [5.69, 3.993, 23.227], [8.278, 2.244, 22.119], [8.547, 5.693, 19.998], [3.283, 5.782, 19.986], [1.913, 3.995, 21.836], [5.796, 2.247, 19.712], [5.977, 0.442, 17.976], [9.69, 7.494, 21.63], [7.163, 0.494, 21.832], [0.567, 5.763, 19.776], [3.352, 9.241, 20.064], [7.118, 2.155, 18.118], [0.438, 3.995, 23.225], [7.21, 9.304, 18.186], [3.027, 5.747, 22.12], [1.582, 5.748, 23.643], [9.694, 0.499, 21.634], [4.462, 9.594, 12.725], [4.441, 7.493, 21.636], [6.835, 2.242, 23.646], [4.61, 0.382, 19.539], [0.719, 0.704, 17.547], [8.522, 2.272, 19.911], [9.894, 0.568, 19.428], [5.85, 9.181, 19.765], [8.429, 3.974, 17.88], [5.713, 5.701, 16.155], [3.159, 0.334, 18.033], [0.438, 7.495, 23.217], [8.529, 9.287, 19.905], [1.909, 7.496, 21.825], [4.393, 9.243, 23.592], [8.277, 9.244, 22.112], [6.954, 5.748, 17.74], [8.537, 0.537, 17.922], [7.161, 7.494, 21.824], [1.584, 9.242, 23.642], [9.815, 7.462, 19.536], [9.642, 9.246, 23.587], [4.391, 5.748, 23.597], [5.772, 5.788, 19.415], [10.167, 0.847, 15.623], [8.426, 0.551, 14.77], [3.572, 0.42, 14.999], [8.708, 5.67, 16.278], [6.182, 3.671, 13.523], [5.782, 3.841, 17.818], [9.315, 7.721, 16.137], [4.355, 3.878, 14.381], [6.764, 2.556, 9.695], [3.034, 5.695, 16.304], [1.951, 5.81, 18.294], [8.239, 6.983, 11.423], [0.47, 7.32, 17.666], [6.603, 1.8, 13.424], [3.014, 2.474, 16.226], [0.161, 9.26, 16.032], [2.111, 3.36, 13.636], [3.151, 4.01, 18.212], [6.718, 2.299, 15.988], [1.163, 1.275, 14.444], [8.338, 7.392, 18.132], [3.543, 5.597, 10.525], [4.23, 7.363, 16.153]]}, "notes_on_the_results": {"known_limit": "Where our DFT code holds a lanthanide's 4f shell in the core, it uses pslibrary's PAW files with an added f projector. That projector was set by agreement with VASP, so a repeat in VASP isn't wholly independent. "}, "run_times": ["melt and quench of 2 cells with the learned potential PET-MAD, 64 runs (167 atoms): 2,138 to 7,939 s each on 4 vCPUs (AMD EPYC, Intel Xeon).", "r²SCAN relaxation in our DFT code, 128 runs (167 atoms): 136 to 1,283 s each on 16 vCPUs (AMD EPYC, Intel Xeon).", "HSE06 single point in our DFT code, 4 runs (167 atoms): 531 to 1,352 s each on 16 vCPUs (AMD EPYC, Intel Xeon)."]}